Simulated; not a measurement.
{"formula": "Ti6Sn2O", "space_group": "P-3m1", "property": "dilute substitutional solute", "of": {"solute": "Al"}, "method": {"name": "r²SCAN supercell, relaxed in a fixed cell and corrected for its strain", "program": "dft", "known_error": "In pure non-magnetic metals, plain r²SCAN missed 22 measured heats of solution by 0.13 eV on average and up to 0.5, 32 changes of volume by 0.6 Å³ and up to 3.8, with transition metals' the worst, and 18 bindings with a vacancy by 0.07 eV and up to 0.2, and all three heats at saturation were 0.3 to 0.7 eV too high; no compound was checked; no magnet was checked in this functional."}, "notes": ["One atom of Al took the place of one of Sn or Ti or O in an antiferromagnetic supercell of 54 atoms that repeats every 9.6 Å, and the atoms were relaxed in the fixed cell. Each of three unlike sites was calculated.", "The values leave out spin–orbit coupling."], "caution": "Some of these results are doubtful; see the notes after them.", "structure": {"cell": {"a": 5.91, "c": 4.783}, "sites": [["Ti", "6i", 0.1644, 0.8356, 0.2615], ["Sn", "2d", "1/3", "2/3", 0.7562], ["O", "1a", 0, 0, 0]], "relaxed_in": "r²SCAN", "starting_structure": "a guess, made by putting other elements into another crystal's structure, and relaxing or resizing it with learned potentials"}, "values": {"replaces": "Sn", "heat_of_solution_from_its_element_eV": -0.93, "chemical_potential_of_the_replaced_atom_for_that_heat_from_its_element_eV": -1.06, "heat_of_solution_at_saturation_eV": 0.04, "change_of_volume_Å3_per_solute_atom": -4.3}, "ground_state": {"method": "r²SCAN", "program": "dft", "energy_above_hull_meV_per_atom": 0, "magnetic_order": "antiferromagnetic", "kind_of_order_is_decided_in_this_method": false}, "notes_on_the_results": {"notes": ["Its heat of solution on Sn is −0.93 eV, counted from fcc Al (space group Fm-3m), so dissolving it gives off heat. That is for the growth of the host that favours the solute most, with a chemical potential, counted from the element at 0 K, of −1.06 eV for Sn, in equilibrium with solid Ti₃O from the Materials Project and solid Ti₃Sn from the Materials Project. The heat would be 0.38 eV on Ti and 2.71 eV on O, in the growth that favours each. So those differences needn't be site preferences. The Al prefers the site of Sn to that of Ti by 1.66 eV where the host is grown poorest in Sn, the site of Sn to that of Ti by 0.60 eV where it is poorest in Ti, and the site of Sn to that of Ti by 1.57 eV where it is poorest in O. At saturation the heat on Sn is 0.04 eV, with chemical potentials, counted from the elements at 0 K, of −0.82 eV for Al and −0.91 eV for Sn, in equilibrium with solid Ti₆Al₂O (structure by analogy). That heat depends on how stable solid Ti₆Al₂O really is, for which only a predicted structure was used. The higher the heat at saturation, the less dissolves.", "With the Al on Sn, relaxing moves the nearest atoms: 12 Ti by 0.05 Å inwards on average. The Al stays on the site, and as nearest neighbours has 12 Ti at 2.88 to 2.94 Å. By the cell's stress and the host's bulk modulus, each atom of Al would shrink the crystal by 4.3 Å³, or 27% of a mean atom's volume. The Al itself has next to no moment. The cell has a net moment of 0.15 μB.", "On Ti the Al would change the volume by −0.9 Å³, and has 1 O at 2.13 Å.", "With the Al on O, a check fails. It changes the moments of atoms over 5.7 Å away by up to 0.4 μB, so the supercell has left the crystal's magnetic state. That bears only on a much dearer site's figure.", "No site between the atoms was calculated. Each cell was relaxed again after the Al had been pushed 0.3 Å off its place, so that no symmetry could hold it. That lowered the cell's energy by 0.47 eV for the lone Al on O, and the results above are for that form. A lower form may still have been missed. Zero-point motion and the entropy of vibrations are left out.", "The remaining notes are on the crystal's structure and ground state.", "The magnetic order is undecided, since the lowest states are too close to rank with confidence. Only some starts reach its moments, and DFT often gives such a metal moments that the real one lacks, so this one's may not be real."]}, "run_times": {"this_property": ["Choice of a supercell: 2 s on 16 vCPUs (AMD EPYC).", "r²SCAN single point, 7 runs (spin-polarised): from 26 s (18 atoms, 576 k-points) to 13 min (54 atoms, 192 k-points) on 16 vCPUs, summing to 29 min.", "r²SCAN relaxation in a fixed cell, 10 runs (54 atoms, 3×3×3 k-mesh, spin-polarised): from 31 s (5 steps) to 18 min (6 steps) on 16 vCPUs, summing to 60 min.", "Together these used 24 vCPU-hours.", "Its runs, timed or not, include those on the perfect crystal, but not any shared ones behind its elements' energies and its competing phases."]}}